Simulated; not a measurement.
{"formula": "LaPO4", "space_group": "P2_1/c", "property": "the gap and the moments in a hybrid functional", "method": {"name": "a hybrid functional, starting from the crystal as relaxed in r²SCAN", "program": "dft", "settings": {"hybrid": "B3LYP"}, "run_in": "B3LYP", "as_run": ["The DFT code calculated the crystal as relaxed in r²SCAN, with no atom moved, in B3LYP, which has 20% exact exchange at every range, with parameters fitted to molecules."], "in_general": "Bands and any moments are made self-consistent in the hybrid from the ground state's magnetic order, with atoms held and without spin–orbit coupling. The less a crystal screens, the more exact exchange it needs. In our tests against 125 nonmagnetic solids' measured gaps, HSE06 was mostly nearer where PBE0 gave under 5 eV, which averaged 0.5 too wide. PBE0 was nearer above. Beyond 6.5 eV both fell short. The DFT code gives the levels and the moments, and our own scripts find the band edges among them."}, "notes": ["The DFT code calculated the crystal as relaxed in r²SCAN, with no atom moved, in B3LYP, which has 20% exact exchange at every range, with parameters fitted to molecules."], "structure": {"cell": {"a": 6.511, "b": 7.098, "c": 8.299, "beta": 126.42}, "sites": [["La", "4e", 0.1818, 0.16, 0.2826], ["P", "4e", 0.3078, 0.6637, 0.1953], ["O", "4e", 0.1172, 0.6694, 0.6194], ["O", "4e", 0.1959, 0.5078, 0.2507], ["O", "4e", 0.3292, 0.6074, 0.0264], ["O", "4e", 0.4187, 0.215, 0.1291]], "relaxed_in": "r²SCAN", "starting_structure": "a measured one from the Crystallography Open Database"}, "values": {"band_gap_by_B3LYP_in_eV": 7.69}, "notes_on_the_results": {"notes": ["Band gap (B3LYP): 7.69 eV, indirect, from the zone-boundary point k = (0.5, 0, 0) to a point near k = (0, 0.33, 0). The least direct gap is 7.77 eV, at the zone-boundary point k = (0.5, 0, 0). r²SCAN's own gap is 5.37 eV, from the zone-boundary point k = (0.5, 0, 0) to a point near k = (0.32, 0, −0.37), and its least direct gap is 5.39 eV. Here k is in the reciprocal axes of the conventional cell."]}, "run_times": {"this_calculation": ["B3LYP single point with band energies (24 atoms, 3×3×3 k-mesh, bands at 8 k-points): 3.1 min on 16 vCPUs (Intel Xeon)."]}}